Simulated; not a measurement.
{"formula": "La4SbTeS2", "space_group": "Imma", "property": "plasma frequency and Fermi velocity", "method": {"name": "r²SCAN+rVV10", "program": "The DFT code and BoltzTraP2 26.3.1", "known_error": "In our tests on 28 metals, its plasma frequencies missed the measured ones by 13% in the median and were mostly too high, most of all in the magnets Fe and FeSn, at 1.7 and 2.6 times the measured."}, "notes": ["BoltzTraP2 interpolated the bands from 3736 irreducible k-points. The sums over the Fermi surface are at 300 K, without spin–orbit coupling. The plasma frequency is Drude's, unscreened. All electrons are taken to have one mean free path λ, which isn't calculated. Correlations that make electrons heavier are left out."], "structure": {"cell": {"a": 8.687, "b": 8.798, "c": 12.373}, "sites": [["La", "8h", 0, 0.0233, 0.7418], ["La", "8i", 0.2336, 0.25, 0.5115], ["Sb", "4a", 0, 0, 0], ["Te", "4c", 0.25, 0.25, 0.25], ["S", "4b", 0, 0, 0.5], ["S", "4d", 0.25, 0.25, 0.75]], "relaxed_in": "r²SCAN+rVV10", "starting_structure": "a calculated one from the Alexandria database"}, "values": {"plasma_frequency_eV": 2.63, "rms_fermi_velocity_1e5_m_per_s": 4.02, "resistivity_times_mean_free_path_1e-16_ohm_m2": 31.3, "lowest_plasma_frequency_eV": 2.37, "highest_plasma_frequency_eV": 2.96, "resistivity_times_mean_free_path_along_best_axis_1e-16_ohm_m2": 24.8, "resistivity_times_mean_free_path_along_worst_axis_1e-16_ohm_m2": 38.3}, "ground_state": {"method": "r²SCAN+rVV10", "program": "dft", "energy_above_hull_meV_per_atom": 41, "magnetic_order": "none"}, "notes_on_the_results": {"notes": ["The plasma frequency is 2.96 eV along a, 2.53 along c and 2.37 along b, with a root mean square of 2.63. On their own k-mesh, these sums have 0.48 states per eV and atom at the Fermi level.", "The resistivity times λ is 24.8 × 10⁻¹⁶ Ω m² along a, 34.0 along c and 38.3 along b, with a harmonic mean of 31.3."]}, "run_times": {"this_property": ["r²SCAN+rVV10 single point with band energies, 14 runs (16 atoms, 5×5×5 k-mesh): from 15 s (bands at 38 k-points) to 2.1 min (bands at 1,245 k-points) on 16 vCPUs, summing to 15 min.", "BoltzTraP2, band interpolation and Boltzmann transport, 5 runs (16 atoms): from 3 s (6 bands, 38 irreducible k-points) to 9 s (7 bands, 1,331 irreducible k-points) on 4 vCPUs (Intel Xeon), summing to 21 s.", "BoltzTraP2, band interpolation and Boltzmann transport (16 atoms, 7 bands, 3,736 irreducible k-points): 1.8 min on 32 vCPUs (AMD EPYC).", "Together these used 4.9 vCPU-hours."]}}